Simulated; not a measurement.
{"formula": "RhIr3", "space_group": "I4/mmm", "property": "Mössbauer parameters", "of": {"nucleus": "193Ir"}, "method": {"name": "r²SCAN", "program": "dft", "known_error": "These runs use's own PAW data, which differ from the ground state's."}, "notes": ["Spin–orbit coupling is left out, which can move the gradients at and beside Ir. In our tests it moved some heavy elements' by next to nothing, and Bi's in Bi₂Se₃ by over half."], "caution": "Some of these results are doubtful; see the notes after them.", "values": {"sites": {"Ir1": {"isomer_shift_mm_per_s": 0.24, "quadrupole_splitting_mm_per_s": -0.27, "Vzz_1e21_V_per_m2": -1.78, "asymmetry": 0, "Vzz_axis": "along c"}, "Ir2": {"isomer_shift_mm_per_s": 0.25, "quadrupole_splitting_mm_per_s": 0.11, "Vzz_1e21_V_per_m2": 0.74, "asymmetry": 0, "Vzz_axis": "along c"}}, "mean_isomer_shift_mm_per_s": 0.25}, "structure": {"cell": {"a": 3.83, "c": 7.669}, "sites": [["Rh", "2a", 0, 0, 0], ["Ir", "2b", 0, 0, 0.5], ["Ir", "4d", 0, 0.5, 0.25]], "relaxed_in": "r²SCAN", "starting_structure": "a calculated one from the Materials Project"}, "ground_state": {"method": "r²SCAN", "program": "dft", "energy_above_hull_meV_per_atom": 2, "magnetic_order": "none"}, "notes_on_the_results": {"notes": ["The parameters are for atoms at rest. Velocities are for the γ ray of 73 keV. The splitting has the sign of eQVzz, for the ground level's tabulated quadrupole moment Q of +751 mb (Stone, IAEA, INDC(NDS)-0833, 2021). A site's number counts its element's sites in the structure's order.", "At Ir2, a coarser mesh of k-points changes the quadrupole splitting by 0.01 mm/s.", "By Löwdin's projections in the DFT code, Ir1's d orbitals hold 7.83 electrons, and dxy + dx²−y² − (dxz + dyz)/2 − dz² is +0.03, with z along the axis of Vzz; Ir2's d orbitals hold 7.85 electrons, and dxy + dx²−y² − (dxz + dyz)/2 − dz² is −0.02, with z along the axis of Vzz. These counts move charge from anions to cations, so they compare only between sites with like neighbours, and to about 0.03 electron. A positive imbalance makes Vzz more positive, but uneven p orbitals, which aren't counted, often outweigh it.", "The isomer shift is against Ir metal, from the density at the nucleus by a straight line that is fitted to the measured shifts of 7 sites. So few sites make the known error itself unsure, and five of them are complex ions, which we calculated in salts of our own choice."]}, "run_times": {"this_property": ["r²SCAN single point with electric field gradients (4 atoms, 18,000 k-points): 2.4 min on 4 vCPUs (Intel Xeon).", "r²SCAN single point with electric field gradients on a coarser k-mesh as a check (4 atoms, 6,615 k-points): 26 s on 4 vCPUs (Intel Xeon).", "r²SCAN single point (4 atoms, 3,456 k-points): 16 s on 4 vCPUs (AMD EPYC).", "Together these used 12 vCPU-minutes."]}}